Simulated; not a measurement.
{"formula": "Ag2MgSiS4", "space_group": "I-4", "property": "dielectric response", "method": {"name": "r²SCAN perturbation theory, at 0 K", "program": "dft", "known_error": "In our tests against measurements, in r²SCAN, electronic permittivities over 5, in transition metals' compounds, were typically 16% too high (12 crystals), and static ones under 20 in those compounds were 13% off (10, mostly measured at room temperature)."}, "notes": ["The indices and the reflectance, at normal incidence, hold well below the gap and above the vibrations, and the polarisability is by Clausius and Mossotti's relation. A single permittivity is a mean over directions, and the single index and the reflectance follow from the mean electronic permittivity. The principal indices are listed lowest first, and the birefringence is their spread.", "Tensors have x along a and y in the plane of a and b, and a Born tensor is that of the atom at its site's listed position, with a row for each direction of the field. An element's sites are numbered in the structure's order.", "The listed frequencies are harmonic, at Γ and transverse, with each degenerate set given once. Stability away from Γ wasn't calculated.", "The static permittivity is for a cell that keeps its shape, so it leaves out any part from a piezoelectric strain.", "The remaining notes are on the crystal's structure and ground state.", "r²SCAN puts Cu's and Ag's filled d levels too high, so such a compound's gap is typically 0.6 to 1.1 eV too narrow, and can close."], "values": {"static_permittivity": 7.66, "electronic_permittivity": 5.25, "ionic_permittivity": 2.42, "refractive_index": 2.29, "principal_refractive_indices": [2.239, 2.315, 2.315], "birefringence": 0.077, "reflectance_below_the_gap": 0.154, "electronic_polarisability_Å3_per_formula_unit": 24.2, "static_permittivity_tensor": [[7.86, 0, 0], [0, 7.86, 0], [0, 0, 7.27]], "electronic_permittivity_tensor": [[5.36, 0, 0], [0, 5.36, 0], [0, 0, 5.01]], "born_charges_e": [{"site": "Ag1", "mean": 0.98, "tensor": [[0.92, -0.05, 0], [0.05, 0.92, 0], [0, 0, 1.09]]}, {"site": "Ag2", "mean": 1.08, "tensor": [[1.28, 0.08, 0], [-0.08, 1.28, 0], [0, 0, 0.68]]}, {"site": "Mg", "mean": 2.07, "tensor": [[1.99, -0.19, 0], [0.19, 1.99, 0], [0, 0, 2.24]]}, {"site": "Si", "mean": 2.97, "tensor": [[3.05, -0.36, 0], [0.36, 3.05, 0], [0, 0, 2.81]]}, {"site": "S", "mean": -1.78, "tensor": [[-1.71, 0.51, 0.38], [0.25, -1.91, -0.67], [0.22, -0.65, -1.7]]}], "infrared_active_frequencies_cm-1": [32, 55, 80, 110, 182, 222, 240, 255, 349, 352, 492, 497], "permittivity_that_each_adds": [0.06, 0.0, 0.05, 0.32, 0.35, 0.33, 0.06, 0.02, 0.39, 0.14, 0.22, 0.49], "other_optical_frequencies_cm-1": [243, 258, 396], "highest_polar_longitudinal_frequency_cm-1": 534}, "structure": {"cell": {"a": 5.713, "c": 10.619}, "sites": [["Ag", "2a", 0, 0, 0], ["Ag", "2c", 0, 0.5, 0.25], ["Mg", "2b", 0, 0, 0.5], ["Si", "2d", 0, 0.5, 0.75], ["S", "8g", 0.2089, 0.276, 0.6348]], "relaxed_in": "r²SCAN", "starting_structure": "a calculated one from the Alexandria database"}, "ground_state": {"method": "r²SCAN", "program": "dft", "energy_above_hull_meV_per_atom": 6, "magnetic_order": "none"}, "notes_on_the_results": {"notes": ["Of the 2.42 that the ions add to the mean permittivity, 0.49 comes from the vibration at 497 cm⁻¹ (kinetic energy 63% Si and 37% S), 0.39 from that at 349 cm⁻¹ (48% Mg and 48% S) and 0.35 from that at 182 cm⁻¹ (64% S, 16% Mg and 13% Ag). The lowest vibration that adds 0.1 or more is at 110 cm⁻¹ (44% Ag, 32% S and 15% Mg), and adds 0.32. The polar vibrations' mean frequency, weighted by what each adds and taken over inverse squares, is 199 cm⁻¹. That leaves out those under 80 cm⁻¹, which together add only 0.06.", "The lowest optical vibration's kinetic energy is 82% Ag and 15% S, and the highest one's 63% Si and 37% S."]}, "run_times": {"this_property": ["r²SCAN DFPT Γ-point phonons, permittivity and Born charges with their ground state (8 atoms, 5×5×5 k-mesh, 6×6×6 k-mesh for the field's response in a reduced basis): 6.1 min on 16 vCPUs (AMD EPYC)."]}}